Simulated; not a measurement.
{"formula": "CaLa4Si3O13", "space_group": "P6_3", "property": "surface energy and band edges", "of": {"face": "(1 0 -1 0)", "termination": "O, with O at 0.18 Å and SiO at 0.73 Å beneath it as cut"}, "method": {"name": "r²SCAN on a slab, with HSE06 for the band edges that are marked so", "program": "dft", "known_error": "In our tests on ten faces, ionisation energies were on average 0.4 eV off in HSE06 and 0.8 in r²SCAN, and up to 1.1 and 1.7 too low (MgO), and seven faces' affinities 0.3 and 0.4 eV off on average, and up to 0.9 and 1.2; the surface energy is untested."}, "notes": ["The band edges are the crystal's own, and leave out the face's states in the gap.", "The cut parts a slightly buckled plane of atoms, and a face that ends in the whole plane can have very different values.", "The cut breaks 8.7 La–O (2.52 to 2.68 Å), 2.9 Ca–O (2.37 Å) and 2.9 Si–O (1.63 Å) bonds per nm², besides 2.9 Ca–O (3.10 Å) contacts, for the two new faces together.", "The slab is bare and stoichiometric. A learned potential (PET-OMat) chose its cut and starting positions, from which r²SCAN relaxed it, with its middle held. A reconstruction may have been missed.", "The remaining notes are on the crystal's structure and ground state.", "The gap in r²SCAN is typically 20 to 30% too narrow, by our tests."], "caution": "Some of these results are doubtful; see the notes after them.", "values": {"surface_energy_J_per_m2": 1.6, "ionisation_energy_eV": 7.03, "electron_affinity_eV": 1.77, "ionisation_energy_hse06_eV": 7.72, "electron_affinity_hse06_eV": 1.23, "gap_at_face_eV": 3.63, "filled_surface_states_above_valence_top_eV": 0.69, "empty_surface_states_below_conduction_bottom_eV": 0.94, "tensile_surface_stress_averaged_over_directions_N_per_m": 0.8, "outer_atoms_move_out_from_slab_middle_A": {"O": -0.26}}, "structure": {"cell": {"a": 9.653, "c": 7.143}, "sites": [["Ca", "2b", "1/3", "2/3", 0.0074], ["La", "2b", "1/3", "2/3", 0.5063], ["La", "6c", 0.0141, 0.769, 0.2539], ["Si", "6c", 0.0301, 0.6268, 0.7524], ["O", "2a", 0, 0, 0.212], ["O", "6c", 0.0713, 0.7541, 0.9237], ["O", "6c", 0.1023, 0.7379, 0.5648], ["O", "6c", 0.1285, 0.5314, 0.7724], ["O", "6c", 0.1619, 0.4906, 0.2421]], "relaxed_in": "r²SCAN", "starting_structure": "a calculated one from the Materials Project", "slab": {"atoms": 126, "thickness_A": 25.1, "surface_cell": {"a": 7.14, "b": 9.65, "gamma": 90.0}}}, "ground_state": {"method": "r²SCAN", "program": "dft", "energy_above_hull_meV_per_atom": 0, "magnetic_order": "none"}, "notes_on_the_results": {"notes": ["The face's states suggest that broken Si–O bonds are left dangling, and a face that rebonds can have a far lower energy and other band edges."]}, "run_times": {"this_property": ["The learned potential PET-OMat, first guess at the structure, which DFT may not use (42 atoms): 11 s on 4 vCPUs (AMD EPYC).", "The learned potential PET-OMat, screening and relaxations of candidate slabs, 6 runs: from 2.8 min (at most 128 atoms, 1 face) to 14 min (at most 200 atoms, 6 faces) on 16 vCPUs, summing to 40 min.", "r²SCAN single point, 8 runs: from 16 s (84 atoms, 4 k-points, cell with vacuum) to 5.0 min (42 atoms, 448 k-points) on 16 vCPUs, summing to 17 min.", "r²SCAN single point, 3 runs (42 atoms): from 29 s (30 k-points) to 40 s (28 k-points) on 4 vCPUs, summing to 1.7 min.", "r²SCAN single point (210 atoms, 32 k-points, cell with vacuum): 9.2 min on 32 vCPUs (AMD EPYC).", "r²SCAN single point, 2 runs (42 atoms): 33 s (36 k-points) and 49 s (30 k-points) on 4 vCPUs (Intel Xeon).", "r²SCAN relaxation in a fixed cell, 2 runs (6 k-points, cell with vacuum): 37 s (84 atoms, 6 steps) and 4.1 min (126 atoms, 7 steps) on 16 vCPUs.", "r²SCAN single point with band energies (126 atoms, 9 k-points, bands at 14 k-points, cell with vacuum): 3.1 min on 16 vCPUs (AMD EPYC).", "r²SCAN single point with band energies, 2 runs (42 atoms, bands at 1 k-point): 15 s (12 k-points) and 23 s (3×3×3 k-mesh) on 4 vCPUs (AMD EPYC).", "HSE06 single point with band energies (42 atoms, 12 k-points, bands at 1 k-point): 32 s on 16 vCPUs (AMD EPYC).", "HSE06 single point (84 atoms, 4 k-points, cell with vacuum): 89 s on 16 vCPUs (AMD EPYC).", "Together these used 23 vCPU-hours.", "These runs were for 5 cuts of its faces together."]}}